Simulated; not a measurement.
{"formula": "LiSr2TcN4", "space_group": "P2_1/m", "property": "relaxed structure and formation energy", "method": {"name": "r²SCAN", "program": "dft", "known_error": "On compounds other than oxides and halides in our tests, it missed measured formation enthalpies by 0.06 eV per atom and volumes by 1.6% on average. Its competing phases and elements may have used any of our builds. Put on one zero, their energies agreed within 0.13 meV per atom in nine of ten, but about one magnetic run in fifty ended in another state."}, "notes": ["A learned potential took the relaxation's first steps, and DFT finished it. No distortion of lower symmetry was looked for, except any that an order of spins or orbitals brings, so the crystal may be unstable against one.", "The hull is built from a list of measured and predicted phases of these elements, in the same method. Most of those were relaxed by a learned potential and then loosely by DFT, which in a few left the potential's cell as it was.", "In our tests the cohesive energies of 22 transition metals missed by 0.4 eV per atom on average, and a compound carries its elements' errors in proportion.", "The density takes Tc's mass number as 98.", "A label such as Sr1 counts that element's sites, in the structure's order.", "The formation energy is relative to bcc Li, fcc Sr (ferromagnetic in r²SCAN, unlike the real metal; the moments lower that metal by about 8 meV per Sr atom), hcp Tc and N₂ molecules.", "Our list of phases has no other structure of this formula, so none was compared.", "Technetium has no stable isotope, so this crystal is radioactive.", "The gap in r²SCAN is typically 20 to 30% too narrow, by our tests."], "values": {"formation_energy_eV_per_atom": -0.914, "energy_above_hull_meV_per_atom": 0, "cohesive_energy_eV_per_atom": 4.74, "band_gap_eV": 1.7, "gap_is_direct": false, "least_direct_gap_eV": 1.72, "density_g_per_cm3": 4.74, "volume_Å3_per_atom": 14.72, "magnetic_order": "none", "dimensions_of_bonding": 3, "is_polar": false, "nearest_neighbours_Å": {"Tc–N": 1.8, "Li–N": 1.98, "Sr–N": 2.62}, "neighbours": {"Li": "4 N (2 at 1.98, 1 at 2.20 and 1 at 2.32 Å) [LiN₄, with angles of 97, 108, 112 and 118°]", "Sr1": "8 N at 2.68 to 3.00 Å", "Sr2": "8 N at 2.62 to 3.03 Å", "Tc": "4 N (3 at 1.80 and 1 at 1.83 Å) [TcN₄ tetrahedron, angles 105 to 112°]", "N1 and N2": "1 Tc at 1.80 to 1.83 Å, 1 Li at 2.20 to 2.32 Å and 4 Sr at 2.63 to 3.03 Å", "N3": "1 Tc at 1.80 Å, 1 Li at 1.98 Å and 4 Sr at 2.62 to 2.83 Å"}, "shortest_distances_of_other_pairs_Å": {"Li–Sr": 3.11, "Sr–Tc": 3.21, "Li–Tc": 3.32, "Sr–Sr": 3.44}, "lowest_mixture_of_other_formulas": [{"formula": "Sr5Tc2N7", "space_group": "P-1", "share_of_atoms": 0.7, "formation_energy_eV_per_atom": -0.889, "structure_is_by_analogy": true}, {"formula": "Li5TcN4", "space_group": "Pmmn", "share_of_atoms": 0.25, "formation_energy_eV_per_atom": -0.701, "structure_is_by_analogy": true}, {"formula": "N2", "space_group": "Pa-3", "share_of_atoms": 0.05, "formation_energy_eV_per_atom": -0.016, "structure_is_from": "the Materials Project"}], "energy_above_that_mixture_meV_per_atom": -116}, "structure": {"cell": {"a": 6.14, "b": 5.811, "c": 6.879, "beta": 106.35}, "sites": [["Li", "2e", 0.193, 0.25, 0.3102], ["Sr", "2e", 0.721, 0.25, 0.4327], ["Sr", "2e", 0.76, 0.25, 0.9433], ["Tc", "2e", 0.2157, 0.25, 0.7977], ["N", "2e", 0.3791, 0.25, 0.0605], ["N", "2e", 0.3989, 0.25, 0.6288], ["N", "4f", 0.0293, 0.0055, 0.7477]], "relaxed_in": "r²SCAN", "before_relaxation": {"source": "a guess, made by putting other elements into another crystal's structure, and relaxing or resizing it with learned potentials", "space_group": "P2_1/m", "cell": {"a": 6.121, "b": 5.829, "c": 6.864, "beta": 106.41}, "sites": [["Li", "2e", 0.1922, 0.25, 0.3117], ["Sr", "2e", 0.7196, 0.25, 0.4331], ["Sr", "2e", 0.7609, 0.25, 0.9426], ["Tc", "2e", 0.2159, 0.25, 0.7979], ["N", "2e", 0.3795, 0.25, 0.0617], ["N", "2e", 0.3984, 0.25, 0.6278], ["N", "4f", 0.0285, 0.0064, 0.7468]]}}, "notes_on_the_results": {"notes": ["Through its 4 N, Li shares edges with 7 Sr, and corners with 2 Sr and 4 Tc. Through its 8 N, Sr1 shares faces with 2 Sr, edges with 4 Li, 6 Sr and 3 Tc, and corners with 6 Sr and 2 Tc. Through its 8 N, Sr2 shares faces with 2 Sr, edges with 3 Li, 6 Sr and 4 Tc, and corners with 2 Li and 6 Sr. Through its 4 N, Tc shares edges with 7 Sr, and corners with 4 Li and 2 Sr.", "The relaxed crystal is itself among the listed phases, one built by analogy with a form of LiSr₂ReN₄.", "No moments survive from a start with parallel spins.", "The band gap is indirect, from a point near k = (0.51, 0, −0.26) to Γ. The least direct gap lies at Γ. Here k is in the reciprocal axes of the conventional cell."]}, "run_times": {"relaxation_and_ground_state": ["The learned potential PET-MAD, first guess at the structure, which DFT may not use (16 atoms): 11 s on 4 vCPUs (Intel Xeon).", "r²SCAN single point (16 atoms, 40 k-points, spin-polarised): 12 s on 4 vCPUs (AMD EPYC).", "r²SCAN single point (16 atoms, 160 k-points): 5 s on 16 vCPUs (AMD EPYC).", "r²SCAN relaxation (16 atoms, 40 k-points, 6 steps): 10 s on 16 vCPUs (Intel Xeon).", "r²SCAN single point with band energies (16 atoms, 40 k-points, bands at 114 k-points): 13 s on 16 vCPUs (Intel Xeon).", "r²SCAN single point with band energies (16 atoms, 40 k-points, bands at 21 k-points): 10 s on 4 vCPUs (AMD EPYC).", "Together these used 9.7 vCPU-minutes."]}}